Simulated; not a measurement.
{"formula": "Sr2AuGa3", "space_group": "P-6m2", "property": "Bader charges", "method": {"name": "r²SCAN, with Bader's analysis of the density", "program": "our DFT code", "known_error": "In our tests on over 100 crystals, our DFT code's and VASP's mean charges of an element differed by 0.01 e in the median, and by about 0.3 e at most, in perchlorates, where our DFT code's match a calculation with all the electrons."}, "notes": ["Sites are numbered by element in the order of the structure's list, and are given only where an element's atoms differ by 0.05 e or more.", "A Bader charge is not an oxidation state: in a salt it's usually smaller, and in an alloy it also counts how the atoms share the space.", "Our own script averages the atoms' charges, and gives any maximum of the density on a bond between two like atoms of a non-metal or metalloid to those atoms.", "Electrons between the atoms, as in an electride, count as an atom's unless the density has a maximum there.", "The values leave out spin–orbit coupling."], "caution": "The crystal's structure or ground state is in some doubt; see the notes after the results.", "values": {"mean_charges_e": {"Sr": 1.4, "Au": -1.29, "Ga": -0.5}, "charges_of_unlike_sites_e": {"Ga1": -0.68, "Ga2": -0.14, "Ga3": -0.69}, "mean_basin_volumes_Å3": {"Sr": 20.5, "Au": 32.7, "Ga": 27.1}}, "structure": {"cell": {"a": 4.403, "c": 9.223}, "sites": [["Sr", "2g", 0, 0, 0.2438], ["Au", "1c", "1/3", "2/3", 0], ["Ga", "1d", "1/3", "2/3", 0.5], ["Ga", "1e", "2/3", "1/3", 0], ["Ga", "1f", "2/3", "1/3", 0.5]], "relaxed_in": "r²SCAN", "starting_structure": "a calculated one, made by putting other elements into a structure from the Materials Project or the Crystallography Open Database and relaxing it with the learned potential PET-OMat"}, "ground_state": {"method": "r²SCAN", "program": "our DFT code", "energy_above_hull_meV_per_atom": 31, "magnetic_order": "ferromagnetic", "kind_of_order_is_decided_in_this_method": false}, "notes_on_the_results": {"notes": ["The remaining notes are on the crystal's structure and ground state.", "Another structure of this formula, one from Alexandria in space group Pmm2, lies 11 meV per atom below the crystal.", "The magnetic order is undecided, since the lowest states are too close to rank with confidence. DFT often gives a metal weak moments that the real one lacks, so this one's may not be real."]}, "run_times": {"this_property": ["Our DFT code, r²SCAN single point with Bader charges (6 atoms, 726 k-points, spin-polarised): 3.5 min on 4 vCPUs (Intel Xeon)."]}}